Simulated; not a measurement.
{"formula": "Li3AuI4", "space_group": "Pmn2_1", "property": "electric field gradients and quadrupole couplings", "method": {"name": "r²SCAN+rVV10", "program": "dft", "known_error": "These runs use's own PAW data, which differ from the ground state's."}, "notes": ["The gradients are for atoms at rest. Vzz is the tensor's principal value of largest size. A coupling is the size of eQVzz/h, for the isotope's tabulated quadrupole moment Q (Stone, IAEA, INDC(NDS)-0833, 2021). A site's number counts its element's sites in the structure's order.", "Spin–orbit coupling is left out, which can move the gradients at and beside Au and I. In our tests it moved some heavy elements' by next to nothing, and Bi's in Bi₂Se₃ by over half.", "The remaining notes are on the crystal's structure and ground state.", "In our tests on compounds of Rh, Ir, Pd, Pt or Au with oxygen or a halogen, the gap in r²SCAN+rVV10 was typically 30 to 50% narrower than HSE06's, which may itself be too wide.", "With spin–orbit coupling a gap in r²SCAN+rVV10 is usually too narrow, so it needn't be nearer the real one than the gap without."], "structure": {"cell": {"a": 8.963, "b": 7.758, "c": 7.379}, "sites": [["Li", "2a", 0, 0.1693, 0], ["Li", "4b", 0.2467, 0.3338, 0.4996], ["Au", "2a", 0, 0.8307, 0.5162], ["I", "2a", 0, 0.1678, 0.3711], ["I", "2a", 0, 0.8333, 0.8881], ["I", "4b", 0.2475, 0.3354, 0.8712]], "relaxed_in": "r²SCAN+rVV10", "starting_structure": "a calculated one from the Alexandria database"}, "values": {"sites": {"Li1": {"Vzz_1e21_V_per_m2": 0.006, "asymmetry": 0.79, "isotope": "7Li", "quadrupole_coupling_size_MHz": 0.006, "highest_NQR_line_MHz": 0.0033}, "Li2": {"Vzz_1e21_V_per_m2": 0.008, "asymmetry": 0.49, "isotope": "7Li", "quadrupole_coupling_size_MHz": 0.0081, "highest_NQR_line_MHz": 0.0042}, "Au": {"Vzz_1e21_V_per_m2": -4.76, "asymmetry": 0.2, "Vzz_axis": "along c (towards a neighbouring I)", "isotope": "197Au", "quadrupole_coupling_size_MHz": 63.0, "highest_NQR_line_MHz": 31.7}, "I1": {"Vzz_1e21_V_per_m2": 19.7, "asymmetry": 0.06, "isotope": "127I", "quadrupole_coupling_size_MHz": 328, "highest_NQR_line_MHz": 98.4}, "I2": {"Vzz_1e21_V_per_m2": 25.3, "asymmetry": 0.0, "isotope": "127I", "quadrupole_coupling_size_MHz": 420, "highest_NQR_line_MHz": 126}, "I3": {"Vzz_1e21_V_per_m2": 20.4, "asymmetry": 0.03, "isotope": "127I", "quadrupole_coupling_size_MHz": 340, "highest_NQR_line_MHz": 102}}}, "ground_state": {"method": "r²SCAN+rVV10", "program": "dft", "energy_above_hull_meV_per_atom": 66, "magnetic_order": "none"}, "notes_on_the_results": {"notes": ["By Löwdin's projections in the DFT code, Au's d orbitals hold 9.92 electrons, and dxy + dx²−y² − (dxz + dyz)/2 − dz² is +0.01, with z along the axis of Vzz. These counts move charge from anions to cations, so they compare only between sites with like neighbours, and to about 0.03 electron. A positive imbalance makes Vzz more positive, but uneven p orbitals, which aren't counted, often outweigh it.", "The gradient at Au is less sure than the known error says. Those of linear gold(I) were 11 to 38% too small, and those of square-planar gold(III) up to 1.9 mm/s off, most of all where the measured one is near zero."]}, "run_times": {"this_property": ["r²SCAN+rVV10 single point with electric field gradients (16 atoms, 96 k-points): 81 s on 4 vCPUs (Intel Xeon).", "r²SCAN+rVV10 single point (16 atoms, 96 k-points): 48 s on 16 vCPUs (Intel Xeon).", "Together these used 18 vCPU-minutes."]}}